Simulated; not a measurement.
{"material": "amorphous SiO₂/largely crystalline HfO₂ with an oxide layer of 75% Ca and 25% La", "family": "dipole layers between amorphous silica and largely crystalline hafnia", "design": {"dopant": "La", "codopant": "Ca", "share": 75}, "added_cations_1e14_per_cm2": {"Ca": 5.44, "La": 1.81}, "method": "Learned potentials made this structure. NEP89 quenched the two films, and PET-MAD relaxed them, and then, with every mass set to 25 u, melted the middle of the stack at 5000 K, held it at 3200 K for 4.5 ps, cooled it to 1400 K in 9 ps and then to 100 K, and relaxed it. r²SCAN at 500 eV (PAW, Γ point, dipole correction) then relaxed it for up to 12 steps, towards 0.12 eV/Å. Atoms tagged 0 stayed where the potentials put them, and those tagged 2 moved as one body. The undoped stacks' and crystalline oxides' values were calculated beforehand in the DFT code, with the same PAW files. A threshold shift is the vacuum step of a blank, which is the same stack with a layer of HfO₂, less this stack's.", "check_against_measurements": "This method missed its check: for six elements, differences between mean shifts were 0.32 V off, where 0.25 was allowed and predicting no change gives 0.44. That supports a large change's direction, and not its size. The other quantities are unchecked. No measured shift was compared for Ca.", "limits": "There is no silicon channel, gate metal or fixed charge, and the layer was put at the interface by hand. The potentials have no explicit long-range electrostatics. PET-MAD's energies favour large dipoles more than r²SCAN's do, so it probably exaggerates differences between layers. The slab's free faces can set its gap. The melt's height is fixed by an assumed volume for each oxide, which the added thickness mostly repeats.", "note": "This is one small glass. Its step scatters from glass to glass by 0.6 to 1.2 V, depending on the layer, so only the mean of many is a prediction. A state's shares are as the DFT code divides it among the atoms, and another division would give other shares.", "zero_of_the_shifts": "The blank only adds HfO₂ to HfO₂, which should shift nothing, yet its vacuum step lies 0.26 ± 0.05 V from that of the stack with no layer, for an unknown cause. So the zero of these shifts is unsure by about that much, and those from the blank were mostly more negative than the measured ones.", "threshold_shift_of_all_cells_V": {"mean": -0.811, "standard_error": 0.077, "cells": 128, "mean_from_the_stack_with_no_layer": -0.547}, "r2SCAN": {"vacuum_step_hafnia_less_silica_eV": -0.229, "slab_gap_eV": 3.656, "highest_filled_state_shares": {"Si": 0.0, "O": 0.94, "Hf": 0.06, "Ca": 0.0, "La": 0.0}, "lowest_empty_state_shares": {"Si": 0.0, "O": 0.46, "Hf": 0.54, "Ca": 0.0, "La": 0.0}, "threshold_shift_V": -0.931, "largest_force_left_eV_per_angstrom": 0.097, "dopants": {"Ca": {"effective_coordination_number": 5.01, "oxygen_bond_angstrom": 2.337, "share_of_its_oxygens_on_Si": 0.54, "share_of_its_oxygens_on_Hf": 0.5}, "La": {"effective_coordination_number": 6.18, "oxygen_bond_angstrom": 2.486, "share_of_its_oxygens_on_Si": 0.33, "share_of_its_oxygens_on_Hf": 0.58}}, "Si_O_Si_bridges": 44, "oxygens_on_one_Si": 8, "O_O_bonds": 0}, "structure_from_the_learned_potentials": {"cell_angstrom": [10.5, 10.5, 29.0], "elements": "Si Si O O Si O Si O Si Si O O O O O O Si O O Si O O Si O O O O O Si O O O O Si O O Si Si O O Si O Si Si O O Si Si O O O O O O Si O O O O O O O Si O O Si O Si Si O O Si O O O O O O Hf O Hf O O O Hf O O O O O O O Hf O O Hf O O O Hf O Hf Hf Hf Hf O Hf O Hf Hf O Hf O O O O O Hf O O Hf Hf O O Hf Hf O O O O O O O O O Hf Hf O O O Hf O Hf Hf Ca O Ca La O O O Ca Ca La O O O O Ca Ca O", "tags": "01010000111000011101111001001111111001100001110001010110001110011110111022211112211121111122122211112122122121122121211221212111121112221121111211111111111111111", "positions_angstrom": [[4.026, 0.804, 6.085], [9.381, 3.154, 13.729], [7.85, 9.579, 5.239], [6.976, 7.257, 10.0], [6.425, 9.243, 5.997], [7.815, 1.216, 8.453], [9.622, 6.257, 5.914], [5.628, 2.714, 8.732], [3.72, 8.685, 9.64], [2.812, 2.472, 10.588], [1.398, 5.817, 11.488], [0.784, 2.546, 5.394], [5.471, 4.987, 5.445], [0.204, 5.222, 5.214], [9.85, 6.064, 7.533], [4.696, 7.726, 8.695], [6.871, 2.019, 9.532], [2.466, 9.544, 9.101], [6.724, 6.075, 7.506], [5.983, 6.704, 8.85], [10.491, 4.484, 9.808], [3.702, 3.778, 10.213], [0.587, 4.381, 11.346], [9.876, 7.841, 5.567], [8.093, 5.905, 5.405], [4.683, 9.566, 10.568], [2.8, 4.302, 5.333], [1.184, 4.244, 7.407], [7.126, 6.876, 11.596], [7.978, 2.929, 12.868], [1.495, 6.41, 8.947], [2.352, 1.998, 9.147], [9.026, 3.966, 15.056], [4.744, 4.019, 8.979], [5.41, 5.358, 9.6], [3.598, 0.368, 7.618], [8.024, 10.09, 8.362], [1.429, 7.09, 10.417], [7.908, 5.441, 11.712], [4.524, 2.376, 5.929], [1.084, 0.961, 5.697], [5.212, 10.276, 5.613], [9.383, 9.387, 5.809], [8.92, 9.007, 13.22], [10.183, 4.171, 12.644], [3.577, 1.336, 11.444], [1.238, 4.073, 5.795], [2.177, 0.593, 8.407], [4.113, 4.438, 7.586], [6.194, 1.104, 10.677], [6.049, 7.687, 5.598], [2.956, 7.621, 10.678], [2.629, 0.649, 5.217], [8.586, 9.613, 9.813], [7.295, 3.908, 11.756], [6.734, 9.429, 7.599], [9.28, 9.691, 7.414], [1.032, 0.646, 7.285], [7.612, 3.237, 10.295], [1.61, 3.081, 11.487], [0.229, 8.131, 10.532], [10.432, 10.447, 5.116], [4.257, 4.004, 6.028], [9.783, 9.902, 12.148], [1.83, 3.616, 15.399], [10.078, 9.676, 10.534], [7.949, 8.052, 12.318], [0.467, 5.274, 8.427], [4.972, 0.376, 11.478], [5.741, 6.82, 12.439], [0.582, 0.332, 10.15], [6.55, 6.152, 5.912], [5.464, 9.88, 23.072], [7.93, 8.461, 21.73], [2.914, 10.003, 23.186], [2.182, 10.143, 19.61], [9.87, 8.179, 14.184], [0.13, 1.181, 21.151], [5.758, 5.043, 14.238], [10.437, 10.031, 23.228], [9.766, 1.457, 22.876], [5.358, 9.768, 15.856], [0.255, 8.397, 21.263], [6.096, 3.416, 15.181], [9.533, 4.794, 22.743], [1.435, 10.364, 14.885], [9.733, 10.16, 18.638], [4.947, 7.108, 18.513], [0.142, 4.819, 21.047], [1.396, 6.501, 15.77], [3.026, 6.661, 23.113], [7.954, 4.609, 21.559], [6.4, 10.049, 17.562], [0.529, 3.12, 23.022], [8.399, 6.486, 23.203], [6.686, 10.065, 21.503], [1.355, 2.569, 19.436], [7.259, 9.839, 19.507], [8.756, 3.081, 19.185], [2.879, 5.278, 15.496], [5.494, 1.404, 21.267], [3.606, 8.468, 19.258], [4.169, 8.343, 22.624], [1.859, 3.116, 21.497], [8.852, 8.353, 18.853], [2.682, 8.37, 21.21], [1.57, 10.066, 21.579], [2.848, 1.674, 17.37], [4.221, 1.157, 22.876], [10.028, 1.566, 19.123], [2.857, 4.878, 17.551], [9.591, 8.136, 22.78], [0.339, 6.546, 23.085], [5.273, 5.303, 21.014], [2.759, 4.908, 21.269], [4.591, 10.289, 18.551], [5.746, 1.847, 23.884], [9.18, 5.121, 19.261], [10.437, 1.892, 17.202], [8.616, 3.066, 23.585], [6.895, 6.435, 21.686], [4.192, 5.047, 19.176], [8.005, 0.976, 22.155], [7.414, 1.006, 16.764], [4.288, 5.044, 22.778], [6.321, 6.386, 17.191], [2.523, 6.625, 19.504], [5.164, 8.562, 20.886], [7.078, 6.435, 15.07], [3.445, 3.121, 22.947], [2.531, 8.368, 17.56], [10.067, 7.973, 17.149], [5.788, 4.643, 18.083], [5.517, 6.873, 23.06], [2.699, 1.252, 21.355], [1.652, 6.57, 21.515], [1.469, 3.211, 17.274], [7.393, 8.264, 17.376], [5.977, 4.399, 23.564], [3.902, 3.153, 19.703], [3.364, 1.316, 19.219], [8.2, 5.498, 17.473], [1.216, 6.826, 17.826], [6.806, 2.914, 22.645], [6.584, 1.246, 14.505], [4.781, 6.029, 15.85], [6.066, 8.545, 14.114], [9.47, 6.236, 15.448], [7.796, 6.661, 19.816], [10.284, 6.894, 19.349], [5.784, 4.076, 12.26], [1.13, 0.776, 12.9], [3.149, 10.137, 16.251], [10.024, 10.276, 15.915], [5.311, 0.025, 12.975], [10.022, 1.733, 13.986], [3.768, 5.088, 13.712], [7.986, 9.917, 14.172], [3.992, 5.615, 11.643], [7.555, 3.274, 16.988], [0.234, 4.848, 17.867]]}, "structure_after_r2SCAN": {"cell_angstrom": [10.5, 10.5, 29.0], "elements": "Si Si O O Si O Si O Si Si O O O O O O Si O O Si O O Si O O O O O Si O O O O Si O O Si Si O O Si O Si Si O O Si Si O O O O O O Si O O O O O O O Si O O Si O Si Si O O Si O O O O O O Hf O Hf O O O Hf O O O O O O O Hf O O Hf O O O Hf O Hf Hf Hf Hf O Hf O Hf Hf O Hf O O O O O Hf O O Hf Hf O O Hf Hf O O O O O O O O O Hf Hf O O O Hf O Hf Hf Ca O Ca La O O O Ca Ca La O O O O Ca Ca O", "tags": "01010000111000011101111001001111111001100001110001010110001110011110111022211112211121111122122211112122122121122121211221212111121112221121111211111111111111111", "positions_angstrom": [[4.026, 0.804, 6.085], [9.469, 3.314, 13.695], [7.85, 9.579, 5.239], [7.074, 7.328, 9.917], [6.425, 9.243, 5.997], [7.815, 1.216, 8.453], [9.622, 6.257, 5.914], [5.628, 2.714, 8.732], [3.799, 8.711, 9.596], [2.846, 2.53, 10.509], [1.479, 5.877, 11.43], [0.784, 2.546, 5.394], [5.471, 4.987, 5.445], [0.204, 5.222, 5.214], [9.85, 6.064, 7.533], [4.765, 7.745, 8.661], [6.9, 2.058, 9.521], [2.531, 9.494, 9.032], [6.724, 6.075, 7.506], [6.04, 6.731, 8.84], [10.498, 4.523, 9.811], [3.735, 3.85, 10.207], [0.658, 4.456, 11.317], [9.876, 7.841, 5.567], [8.093, 5.905, 5.405], [4.74, 9.621, 10.522], [2.8, 4.302, 5.333], [1.184, 4.244, 7.407], [7.294, 6.999, 11.516], [8.096, 3.056, 12.796], [1.527, 6.41, 8.896], [2.46, 2.051, 9.056], [9.103, 4.166, 14.99], [4.781, 4.049, 8.971], [5.479, 5.38, 9.581], [3.598, 0.368, 7.618], [8.024, 10.09, 8.362], [1.519, 7.135, 10.344], [8.041, 5.538, 11.608], [4.524, 2.376, 5.929], [1.084, 0.961, 5.697], [5.212, 10.276, 5.613], [9.383, 9.387, 5.809], [9.061, 9.224, 13.065], [10.288, 4.32, 12.637], [3.602, 1.389, 11.373], [1.238, 4.073, 5.795], [2.177, 0.593, 8.407], [4.113, 4.438, 7.586], [6.25, 1.159, 10.692], [6.049, 7.687, 5.598], [3.052, 7.633, 10.626], [2.629, 0.649, 5.217], [8.677, 9.667, 9.79], [7.396, 4.018, 11.681], [6.734, 9.429, 7.599], [9.28, 9.691, 7.414], [1.032, 0.646, 7.285], [7.658, 3.298, 10.23], [1.627, 3.113, 11.411], [0.347, 8.21, 10.453], [10.432, 10.447, 5.116], [4.257, 4.004, 6.028], [9.988, 10.091, 11.99], [1.917, 3.984, 15.264], [10.222, 9.758, 10.385], [8.184, 8.162, 12.169], [0.467, 5.274, 8.427], [4.997, 0.436, 11.438], [5.913, 6.966, 12.361], [0.724, 0.365, 9.833], [6.55, 6.152, 5.912], [5.585, 10.256, 22.924], [8.051, 8.837, 21.582], [3.035, 10.379, 23.038], [2.312, 10.517, 19.458], [10.001, 8.466, 14.096], [0.248, 1.557, 21.003], [5.907, 5.278, 14.161], [10.558, 10.407, 23.08], [9.887, 1.833, 22.728], [5.529, 10.072, 15.739], [0.369, 8.775, 21.113], [6.2, 3.647, 15.1], [9.654, 5.17, 22.595], [1.585, 10.626, 14.842], [9.893, 10.479, 18.51], [5.095, 7.484, 18.36], [0.271, 5.17, 20.901], [1.554, 6.851, 15.62], [3.146, 7.037, 22.965], [8.075, 4.985, 21.411], [6.557, 10.36, 17.461], [0.65, 3.496, 22.874], [8.52, 6.862, 23.055], [6.806, 10.441, 21.354], [1.479, 2.904, 19.274], [7.406, 10.196, 19.371], [8.904, 3.418, 19.048], [3.018, 5.613, 15.384], [5.615, 1.78, 21.119], [3.751, 8.832, 19.125], [4.29, 8.719, 22.476], [1.98, 3.492, 21.348], [9.024, 8.67, 18.73], [2.803, 8.746, 21.062], [1.691, 10.442, 21.431], [3.015, 2.046, 17.22], [4.342, 1.533, 22.728], [10.162, 1.892, 18.981], [2.979, 5.233, 17.42], [9.712, 8.512, 22.632], [0.46, 6.922, 22.936], [5.403, 5.665, 20.867], [2.88, 5.284, 21.121], [4.729, 10.65, 18.404], [5.868, 2.223, 23.736], [9.329, 5.458, 19.131], [10.573, 2.209, 17.064], [8.737, 3.442, 23.436], [7.016, 6.811, 21.538], [4.316, 5.402, 19.05], [8.126, 1.352, 22.007], [7.593, 1.278, 16.625], [4.409, 5.42, 22.63], [6.474, 6.715, 17.079], [2.684, 6.985, 19.365], [5.298, 8.922, 20.74], [7.251, 6.669, 14.945], [3.566, 3.497, 22.799], [2.67, 8.717, 17.428], [10.199, 8.26, 17.026], [5.913, 4.99, 17.963], [5.638, 7.249, 22.912], [2.82, 1.628, 21.207], [1.773, 6.946, 21.367], [1.584, 3.536, 17.131], [7.556, 8.593, 17.24], [6.098, 4.775, 23.416], [3.991, 3.528, 19.586], [3.488, 1.681, 19.082], [8.335, 5.81, 17.351], [1.382, 7.16, 17.691], [6.927, 3.29, 22.497], [6.623, 1.433, 14.43], [4.938, 6.371, 15.707], [6.192, 8.734, 14.05], [9.637, 6.476, 15.352], [7.949, 7.015, 19.671], [10.468, 7.219, 19.234], [5.899, 4.222, 12.202], [1.293, 0.962, 12.903], [3.323, 10.482, 16.147], [10.123, 10.548, 15.824], [5.292, 0.124, 12.949], [10.136, 1.902, 13.943], [3.922, 5.311, 13.635], [8.062, 10.154, 13.92], [4.133, 5.72, 11.58], [7.692, 3.566, 16.875], [0.357, 5.192, 17.701]]}, "run_times": ["melt and quench of 2 cells with the learned potential PET-MAD, 64 runs (161 atoms): 1,942 to 5,912 s each on 4 vCPUs (AMD EPYC, Intel Xeon).", "r²SCAN relaxation, 128 runs (161 atoms): 113 to 760 s each on 16 vCPUs (AMD EPYC, Intel Xeon).", "HSE06 single point, 4 runs (161 atoms): 579 to 783 s each on 16 vCPUs (AMD EPYC, Intel Xeon)."]}